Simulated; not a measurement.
{"formula": "In4Se3S", "space_group": "Pmn2_1", "property": "Bader charges", "method": {"name": "r²SCAN+rVV10, with Bader's analysis of the density", "program": "our DFT code", "known_error": "In our tests on over 100 crystals, our DFT code's and VASP's mean charges of an element differed by 0.01 e in the median, and by about 0.3 e at most, in perchlorates, where our DFT code's match a calculation with all the electrons."}, "notes": ["Sites are numbered by element in the order of the structure's list, and are given only where an element's atoms differ by 0.05 e or more.", "A Bader charge is not an oxidation state: in a salt it's usually smaller, and in an alloy it also counts how the atoms share the space.", "Our own script averages the atoms' charges, and gives any maximum of the density on a bond between two like atoms of a non-metal or metalloid to those atoms."], "caution": "The crystal's structure or ground state is in some doubt; see the notes after the results.", "values": {"mean_charges_e": {"In": 0.9, "Se": -0.88, "S": -0.98}, "charges_of_unlike_sites_e": {"In1": 0.6, "In2": 0.62, "In3": 1.2}, "mean_basin_volumes_Å3": {"In": 28.4, "Se": 35.3, "S": 34.2}}, "structure": {"cell": {"a": 8.014, "b": 9.807, "c": 6.536}, "sites": [["In", "2a", 0, 0.1544, 0], ["In", "2a", 0, 0.8393, 0.4687], ["In", "4b", 0.2473, 0.6284, 0.9502], ["Se", "2a", 0, 0.2225, 0.5519], ["Se", "4b", 0.2502, 0.6271, 0.5495], ["S", "2a", 0, 0.762, 0.0514]], "relaxed_in": "r²SCAN+rVV10", "starting_structure": "a calculated one from the Alexandria database"}, "ground_state": {"method": "r²SCAN+rVV10", "program": "our DFT code", "energy_above_hull_meV_per_atom": 149, "magnetic_order": "none"}, "notes_on_the_results": {"notes": ["The remaining notes are on the crystal's structure and ground state.", "At its size, the gap in r²SCAN+rVV10 is typically 20 to 40% too narrow, by our tests, and can be under half the real one."]}, "run_times": {"this_property": ["Our DFT code, r²SCAN+rVV10 single point with Bader charges (16 atoms, 72 k-points): 69 s on 4 vCPUs (AMD EPYC)."]}}